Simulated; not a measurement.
{"material": "amorphous Ge₀.₆Mg₀.₄O₁.₃₇N₀.₁₅ on GaN", "family": "amorphous insulators on GaN and silicon carbide", "design": {"channel": "GaN", "host": "Ge", "guest": "Mg", "share": 0.4, "nitrogen": 0.1}, "what": "one cell of amorphous Ge₀.₆Mg₀.₄O₁.₃₇N₀.₁₅", "formula": "Mg19Ge29N8O65", "method": "Quenched from the melt with the learned potential PET-MAD, which also gave the vibrations, and relaxed with its cell in r²SCAN (our DFT code). The gap with vibrations is from one snapshot, so its difference from the gap at rest is noisy. A gap is at Γ. It passes over one filled level for every 20 anions, and up to as many empty ones that are spread over fewer than ten atoms. The optical permittivity is from r²SCAN in VASP.", "check_against_measurements": {"summary": "Barriers for holes were compared with 18 photoemission values from three groups, mostly of simple oxides on GaN. A change of insulator within one group's values was 0.63 eV off, against 1.03 eV for predicting no change, but among the metal oxides alone it was hardly better than predicting no change. Barriers for electrons failed the same check (1.6 eV off, no better than no change), and oxynitrides, the interface's own dipole and the other properties are unchecked.", "properties": {"barrier for holes": {"bar": "missed, with an error in a change of 0.63 eV, where 0.5 was allowed and predicting no change gives 1.03", "least_change_taken_as_resolved": "0.65 eV"}}, "failed": {"barrier for electrons": "an error in a change of 1.63 eV, against a bar of 0.50 and 1.60 for predicting no change"}}, "known_limit": "Against 12 measured cases on GaN and SiC, ten of this method's conduction edges were within about 0.8 eV, as often high as low. MgO's was about 3 eV too low, and that of an oxide of Al and Ti 1.5 eV too high. So a change in the barrier for electrons between insulators was no better than predicting none.", "caveats": ["By our own rule, a cell is partly crystallised if its cations' strongest Bragg peak is over half a perfect crystal's. Glassy ones have 0.15 to 0.4 of it, and some lie between.", "The hybrid's gaps of these glasses can miss those of real films by about 2 eV either way. Silica's is 9.9 eV against a measured 8.9 (Afanas'ev and Stesmans, 2000), and MgO's barriers on GaN are 2.3 eV for holes and 0.1 for electrons, against a measured 1.2 and 2.8 (Supardan and colleagues, 2019)."], "quench_ps": 14.7, "partly_crystallised": false, "density_g_cm3": 3.945, "optical_permittivity_zz": 3.092, "gap_ev": {"r2scan": 3.09, "hse06": 4.213, "dielectric_dependent_pbe0": 5.682, "dielectric_dependent_pbe0_with_vibrations": 5.416}, "cations": {"Ge": {"anions_around": 4.172, "median_bond_angstrom": 1.787}, "Mg": {"anions_around": 4.789, "median_bond_angstrom": 2.048}}, "largest_force_left_ev_angstrom": 0.04, "structure_from_learned_potential": {"lattice_angstrom": [[11.608, 0.0, 0.0], [0.0, 11.608, 0.0], [0.0, 0.0, 11.608]], "sites_fractional": [["N", 0.8797, 0.4038, 0.7383], ["O", 0.2625, 0.5879, 0.9234], ["N", 0.9163, 0.4229, 0.1829], ["O", 0.9481, 0.8972, 0.7703], ["N", 0.7593, 0.782, 0.1837], ["O", 0.6036, 0.3589, 0.6554], ["O", 0.2011, 0.6566, 0.636], ["Mg", 0.228, 0.7585, 0.489], ["Mg", 0.5134, 0.7001, 0.4493], ["O", 0.8962, 0.3625, 0.4421], ["O", 0.1141, 0.8728, 0.5533], ["N", 0.0068, 0.6656, 0.1358], ["O", 0.3824, 0.7411, 0.0851], ["O", 0.707, 0.9609, 0.3342], ["Ge", 0.4393, 0.9278, 0.5446], ["O", 0.3504, 0.6694, 0.4109], ["Ge", 0.4812, 0.8013, 0.9861], ["Ge", 0.6653, 0.816, 0.2971], ["Mg", 0.9196, 0.8285, 0.1074], ["Mg", 0.4217, 0.0757, 0.108], ["O", 0.2119, 0.2202, 0.6505], ["Mg", 0.7676, 0.5872, 0.7453], ["Mg", 0.1211, 0.044, 0.5751], ["Ge", 0.8514, 0.0409, 0.5264], ["Mg", 0.3723, 0.5021, 0.4384], ["Mg", 0.0314, 0.7626, 0.6611], ["Ge", 0.536, 0.4315, 0.7736], ["O", 0.5148, 0.5502, 0.5256], ["O", 0.6075, 0.1795, 0.3063], ["Ge", 0.2592, 0.1427, 0.7815], ["Ge", 0.1578, 0.5138, 0.6242], ["Ge", 0.8278, 0.0504, 0.7492], ["O", 0.027, 0.9443, 0.2132], ["O", 0.424, 0.2964, 0.5054], ["Mg", 0.6211, 0.0288, 0.9311], ["Mg", 0.7531, 0.2728, 0.3623], ["Ge", 0.9263, 0.5469, 0.08], ["O", 0.9412, 0.1027, 0.6306], ["O", 0.6401, 0.379, 0.4096], ["N", 0.0673, 0.9642, 0.9881], ["Mg", 0.2523, 0.4176, 0.8901], ["O", 0.6084, 0.3609, 0.8889], ["Ge", 0.1077, 0.6352, 0.248], ["N", 0.0088, 0.2043, 0.0599], ["O", 0.9424, 0.6338, 0.7581], ["Ge", 0.9844, 0.4998, 0.8101], ["O", 0.1298, 0.7472, 0.345], ["O", 0.979, 0.4694, 0.9566], ["O", 0.2081, 0.2429, 0.8857], ["Mg", 0.4743, 0.2727, 0.3491], ["Ge", 0.1596, 0.2428, 0.0353], ["O", 0.92, 0.749, 0.5194], ["Ge", 0.6306, 0.0719, 0.4017], ["Ge", 0.2893, 0.0312, 0.3393], ["O", 0.9237, 0.9909, 0.4089], ["O", 0.5064, 0.8025, 0.5851], ["O", 0.8702, 0.7608, 0.9649], ["O", 0.3445, 0.9624, 0.6568], ["Mg", 0.5657, 0.7366, 0.7339], ["O", 0.2664, 0.9313, 0.211], ["O", 0.6045, 0.3629, 0.1495], ["Ge", 0.0899, 0.929, 0.8371], ["Ge", 0.6263, 0.2901, 0.0219], ["O", 0.8445, 0.0095, 0.0839], ["O", 0.9169, 0.1271, 0.8577], ["O", 0.6069, 0.7179, 0.984], ["O", 0.7617, 0.9611, 0.8647], ["Ge", 0.9473, 0.0724, 0.9968], ["Ge", 0.824, 0.823, 0.8431], ["O", 0.0923, 0.5049, 0.3301], ["O", 0.7328, 0.7499, 0.7517], ["O", 0.2517, 0.6167, 0.1941], ["O", 0.7217, 0.1633, 0.759], ["O", 0.1388, 0.0438, 0.7506], ["Mg", 0.0189, 0.8534, 0.4154], ["O", 0.7781, 0.5598, 0.041], ["O", 0.5059, 0.9424, 0.0299], ["Ge", 0.9475, 0.4626, 0.3313], ["O", 0.593, 0.5686, 0.7685], ["Mg", 0.5693, 0.1487, 0.6843], ["O", 0.5338, 0.0469, 0.5185], ["O", 0.595, 0.6013, 0.203], ["Mg", 0.2738, 0.7002, 0.7975], ["O", 0.3954, 0.1175, 0.2786], ["O", 0.1304, 0.4646, 0.768], ["O", 0.4274, 0.4284, 0.295], ["Mg", 0.3529, 0.7664, 0.2669], ["O", 0.2099, 0.3782, 0.0564], ["Ge", 0.892, 0.4352, 0.5848], ["O", 0.5171, 0.8124, 0.3094], ["O", 0.1771, 0.0834, 0.4153], ["Ge", 0.6936, 0.6697, 0.1012], ["O", 0.7815, 0.2761, 0.0131], ["Ge", 0.8916, 0.2815, 0.129], ["O", 0.8638, 0.5872, 0.3455], ["O", 0.7691, 0.9657, 0.6286], ["N", 0.4253, 0.7946, 0.8375], ["O", 0.4292, 0.5002, 0.0581], ["O", 0.5449, 0.0066, 0.7801], ["O", 0.1479, 0.8001, 0.804], ["O", 0.0228, 0.509, 0.5575], ["O", 0.6883, 0.7303, 0.4276], ["Ge", 0.3405, 0.3038, 0.6265], ["Ge", 0.4105, 0.9456, 0.7963], ["Ge", 0.815, 0.6578, 0.4704], ["Ge", 0.3172, 0.6018, 0.0598], ["O", 0.7462, 0.1431, 0.4779], ["Ge", 0.1449, 0.9844, 0.1285], ["O", 0.555, 0.1602, 0.0211], ["N", 0.7677, 0.5373, 0.5678], ["Mg", 0.8759, 0.034, 0.2513], ["O", 0.2268, 0.1179, 0.102], ["O", 0.3446, 0.9109, 0.4262], ["O", 0.3837, 0.4156, 0.7572], ["Mg", 0.8159, 0.2761, 0.8384], ["Ge", 0.6277, 0.4553, 0.5335], ["O", 0.8494, 0.2011, 0.247], ["O", 0.2626, 0.4325, 0.557], ["Ge", 0.512, 0.4776, 0.184], ["O", 0.4059, 0.196, 0.7273], ["O", 0.3212, 0.0352, 0.88]]}, "structure_after_r2scan": {"lattice_angstrom": [[11.491, -0.289, -0.03], [-0.289, 11.977, 0.208], [-0.03, 0.208, 11.388]], "sites_fractional": [["N", 0.8789, 0.4093, 0.7449], ["O", 0.2601, 0.5882, 0.9199], ["N", 0.9048, 0.4185, 0.1852], ["O", 0.9548, 0.886, 0.7659], ["N", 0.7686, 0.794, 0.1812], ["O", 0.5968, 0.3659, 0.6646], ["O", 0.199, 0.6639, 0.6451], ["Mg", 0.2249, 0.755, 0.4893], ["Mg", 0.5089, 0.6981, 0.4585], ["O", 0.8932, 0.3657, 0.453], ["O", 0.1138, 0.8706, 0.547], ["N", 0.007, 0.6592, 0.1308], ["O", 0.3861, 0.7322, 0.0883], ["O", 0.6724, 0.9664, 0.2944], ["Ge", 0.443, 0.9171, 0.5539], ["O", 0.3416, 0.6583, 0.4198], ["Ge", 0.4868, 0.804, 0.9933], ["Ge", 0.6602, 0.8136, 0.2871], ["Mg", 0.9373, 0.8179, 0.1128], ["Mg", 0.4307, 0.0593, 0.1033], ["O", 0.2037, 0.2273, 0.6511], ["Mg", 0.7704, 0.5896, 0.7571], ["Mg", 0.1179, 0.0357, 0.5655], ["Ge", 0.8284, 0.0218, 0.5103], ["Mg", 0.3706, 0.4982, 0.4355], ["Mg", 0.0314, 0.7617, 0.6635], ["Ge", 0.5292, 0.4329, 0.7822], ["O", 0.5183, 0.5476, 0.5245], ["O", 0.5974, 0.2009, 0.302], ["Ge", 0.257, 0.1461, 0.782], ["Ge", 0.1584, 0.5232, 0.627], ["Ge", 0.8228, 0.0584, 0.7331], ["O", 0.0156, 0.9436, 0.213], ["O", 0.4099, 0.3239, 0.4965], ["Mg", 0.6553, 0.0227, 0.9727], ["Mg", 0.7533, 0.2615, 0.3721], ["Ge", 0.9249, 0.54, 0.0782], ["O", 0.9337, 0.0868, 0.6065], ["O", 0.6543, 0.3771, 0.4237], ["N", 0.0579, 0.97, 0.989], ["Mg", 0.2523, 0.4191, 0.8901], ["O", 0.577, 0.3282, 0.8852], ["Ge", 0.1066, 0.6317, 0.2475], ["N", 0.0069, 0.2068, 0.0557], ["O", 0.9472, 0.6345, 0.773], ["Ge", 0.9873, 0.5015, 0.8161], ["O", 0.131, 0.7463, 0.3362], ["O", 0.9885, 0.4641, 0.9647], ["O", 0.2086, 0.24, 0.8881], ["Mg", 0.5055, 0.3144, 0.361], ["Ge", 0.163, 0.2416, 0.0397], ["O", 0.9246, 0.7415, 0.5164], ["Ge", 0.5903, 0.0681, 0.3643], ["Ge", 0.3026, 0.9995, 0.3405], ["O", 0.8941, 0.9602, 0.3967], ["O", 0.5038, 0.7934, 0.597], ["O", 0.8499, 0.7754, 0.973], ["O", 0.3589, 0.9659, 0.6661], ["Mg", 0.567, 0.7347, 0.7541], ["O", 0.2604, 0.925, 0.2035], ["O", 0.6112, 0.3765, 0.138], ["Ge", 0.0911, 0.9301, 0.8388], ["Ge", 0.6279, 0.2854, 0.0267], ["O", 0.8186, 0.0389, 0.0666], ["O", 0.9276, 0.1262, 0.8418], ["O", 0.6145, 0.7338, 0.9673], ["O", 0.7675, 0.9643, 0.8557], ["Ge", 0.9442, 0.0783, 0.989], ["Ge", 0.8225, 0.8314, 0.8356], ["O", 0.0833, 0.5062, 0.3341], ["O", 0.7368, 0.7465, 0.7489], ["O", 0.2499, 0.6046, 0.1949], ["O", 0.7378, 0.1768, 0.7407], ["O", 0.1421, 0.0415, 0.7438], ["Mg", 0.0154, 0.8504, 0.4061], ["O", 0.7859, 0.5698, 0.0197], ["O", 0.5198, 0.9337, 0.0498], ["Ge", 0.9355, 0.4635, 0.3339], ["O", 0.5931, 0.5653, 0.7874], ["Mg", 0.5702, 0.187, 0.739], ["O", 0.5245, 0.0336, 0.5019], ["O", 0.6185, 0.6132, 0.1776], ["Mg", 0.2745, 0.7135, 0.8028], ["O", 0.4361, 0.0515, 0.2804], ["O", 0.1294, 0.4648, 0.7707], ["O", 0.4497, 0.4526, 0.2892], ["Mg", 0.35, 0.7441, 0.2677], ["O", 0.2193, 0.3733, 0.0597], ["Ge", 0.89, 0.4434, 0.5897], ["O", 0.5124, 0.7886, 0.3041], ["O", 0.1986, 0.0699, 0.4061], ["Ge", 0.7209, 0.6917, 0.0745], ["O", 0.7839, 0.2821, 0.0066], ["Ge", 0.8921, 0.2786, 0.1302], ["O", 0.8537, 0.5829, 0.3433], ["O", 0.7536, 0.9603, 0.6315], ["N", 0.4283, 0.8108, 0.8449], ["O", 0.4333, 0.5073, 0.0462], ["O", 0.5523, 0.0369, 0.818], ["O", 0.1533, 0.8076, 0.8207], ["O", 0.0204, 0.5233, 0.5614], ["O", 0.6897, 0.7352, 0.4264], ["Ge", 0.3317, 0.3143, 0.6251], ["Ge", 0.4208, 0.9614, 0.8106], ["Ge", 0.812, 0.658, 0.4665], ["Ge", 0.318, 0.597, 0.0584], ["O", 0.7314, 0.1163, 0.4505], ["Ge", 0.1391, 0.9893, 0.1321], ["O", 0.57, 0.1513, 0.0434], ["N", 0.7683, 0.5418, 0.5746], ["Mg", 0.8432, 0.0254, 0.2415], ["O", 0.2245, 0.1208, 0.1145], ["O", 0.3419, 0.8846, 0.4367], ["O", 0.377, 0.4168, 0.7582], ["Mg", 0.8399, 0.2695, 0.8367], ["Ge", 0.6301, 0.4592, 0.5397], ["O", 0.8472, 0.1953, 0.2496], ["O", 0.2544, 0.4417, 0.5596], ["Ge", 0.5303, 0.4937, 0.1667], ["O", 0.4, 0.2044, 0.7238], ["O", 0.3203, 0.0409, 0.8879]]}, "run_times": ["r²SCAN and HSE06 on the channel's crystal in our DFT code (4 atoms): 11 s on 16 vCPUs (Intel Xeon).", "melt, quench and vibrations of the glass with PET-MAD, 6 runs (121 atoms): 3,193 to 3,471 s each on 4 vCPUs (AMD EPYC).", "r²SCAN relaxation of the glass in our DFT code, 6 runs (121 atoms): 292 to 993 s each on 16 vCPUs (AMD EPYC, Intel Xeon).", "levels of the glass in our DFT code, once with HSE06 and twice with dielectric-dependent PBE0, 6 runs (121 atoms): 410 to 2,894 s each on 16 vCPUs (AMD EPYC, Intel Xeon).", "melt and quench of the insulator on the channel with PET-MAD, 10 runs (303 atoms): 1,592 to 7,774 s each on 16 vCPUs (AMD EPYC).", "r²SCAN relaxation of the stack in our DFT code, 10 runs (393 atoms): 361 to 806 s each on 16 vCPUs (AMD EPYC, Intel Xeon)."]}